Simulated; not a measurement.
{"formula": "Y2W3O12", "space_group": "Pbcn", "property": "point defect", "of": {"defect": "interstitial Y"}, "method": {"name": "HSE06 supercell at one k-point, with the atoms held where r²SCAN left them after a search in PBEsol, and corrected for its size, with a higher spin's energy counted from its closed shell's by a second code", "program": "VASP 6.6.1, with our DFT code for the band gap and the permittivities, our DFT code for the energy of a higher spin against its closed shell, and pydefect 0.10.1 for the correction", "known_error": "This sort of defect wasn't checked systematically, but donors' levels deeper than 0.1 eV were 0.3 eV from measured ones on average, and anion vacancies' 0.5 eV. None of those checks against measurement had a state whose energy was counted from its closed shell's by a second code, as one is here."}, "notes": ["Charges from +3 to −3 were calculated, in a supercell of 68 atoms whose images lie 10.1 Å apart. There, at one mean-value k-point, away from Γ, VASP relaxed 17 defect structures with PBEsol, and then, with r²SCAN, the best at each charge that the defect held. A relaxation stops, often at its first step in the second functional, once it is predicted to gain under 4 meV more in the first or 8 meV in the second, and that gain is counted. One that runs out of steps may have up to 50 meV left. The size correction (after Kumagai and Oba) uses a static permittivity of 5.9 to 6.3 by axis.", "In such a compound of W, HSE06's gap may be too wide as well as too narrow, and the levels' depths err with it.", "The remaining notes are on the crystal's structure and ground state.", "A real form can lie above another if it is made at high pressure or temperature. DFT can also misrank two forms, as r²SCAN puts rutile above anatase, and hcp Co above bcc.", "In a wide-gap oxide of Ti, V, Nb, Ta, Mo or W, the gap in r²SCAN is typically 0 to 15% below the measured edge of absorption, by our tests."], "caution": "Some of these results are doubtful; see the notes after them.", "structure": {"cell": {"a": 14.05, "b": 10.05, "c": 10.158}, "sites": [["Y", "8d", 0.1179, 0.2508, 0.032], ["W", "4c", 0, 0.5256, 0.25], ["W", "8d", 0.143, 0.1085, 0.3844], ["O", "8d", 0.0329, 0.1802, 0.431], ["O", "8d", 0.0616, 0.3727, 0.8646], ["O", "8d", 0.0831, 0.4232, 0.1662], ["O", "8d", 0.139, 0.0658, 0.9121], ["O", "8d", 0.1627, 0.1394, 0.2145], ["O", "8d", 0.236, 0.18, 0.4794]], "relaxed_in": "r²SCAN", "starting_structure": "a calculated one from the Materials Project"}, "values": {"host_band_gap_eV": 6.16, "stable_charges": null, "transition_levels": [{"charges": "+3/+2", "above_valence_band_eV": 3.37, "below_conduction_band_eV": 2.79}, {"charges": "+2/0", "above_valence_band_eV": null, "below_conduction_band_eV": null}, {"charges": "0/-1", "above_valence_band_eV": null, "below_conduction_band_eV": null}, {"charges": "-1/-2", "above_valence_band_eV": null, "below_conduction_band_eV": null}]}, "ground_state": {"method": "r²SCAN", "program": "our DFT code", "energy_above_hull_meV_per_atom": 17, "magnetic_order": "none"}, "notes_on_the_results": {"notes": ["VASP then ran HSE06 on six of the defect's structures and on the perfect cell, with the atoms held. Those are the states that were stable in r²SCAN or might become so, and the hybrid hasn't tested any other charge. The valence-band top is the perfect cell's highest level, moved by r²SCAN's step from its k-point to the true top, and the gap of 6.2 eV is HSE06's by our DFT code. These values leave out spin–orbit coupling, which narrows the ground state's gap by 0.02 eV.", "The study in r²SCAN has these doubts. At a charge of −1, but for the move of the conduction-band bottom to HSE06's, electrons are bound hardly more deeply than in the perfect crystal, if at all, and may lie on the host. So that charge isn't counted. Whether a charge more negative than 0 is stable isn't known, since that turns on an energy that this method can't give. The hybrid ran only on its structures, so a level beside a charge of −1 isn't settled here either.", "At a charge of +1 it was run only without spin and as any triplet that is described below, between two states that have spin. So a lower state there may have been missed, and the level that skips it isn't settled.", "As the Fermi level rises through the gap, the defect's charge seems to go from +3 to +2, then 0, then −1, then −2. (+3/+2) lies 3.37 eV above the valence-band top and 2.79 eV below the conduction-band bottom. (+2/0) isn't settled, and came out 4.99 eV above the valence-band top and 1.16 eV below the conduction-band bottom. It takes more than one electron at once (negative U), and there the charge +1 lies 0.11 eV higher. (0/−1) isn't settled, and came out 5.26 eV above the valence-band top and 0.89 eV below the conduction-band bottom. (−1/−2) isn't settled, and came out 6.06 eV above the valence-band top and 0.10 eV below the conduction-band bottom.", "At a charge of +3, it has 6 O at 2.22 to 2.45 Å, and 2 O atoms have moved 0.6 to 0.7 Å towards it. At a charge of +2, with one unpaired electron and 81% of the atoms' spin on one W, it has 6 O at 2.18 to 2.52 Å. At a charge of 0, with one unpaired electron and 76% of the atoms' spin on one W and one Y, it has 6 O at 2.15 to 2.57 Å, and one O atom has moved 1.6 Å towards it. At a charge of −1, with two unpaired electrons and 64% of the atoms' spin on two W, it has 6 O at 2.23 to 2.48 Å, and one O atom has moved 1.6 Å off its site. At a charge of −2, with one unpaired electron and 81% of the atoms' spin on one W, it has 6 O at 2.24 to 2.59 Å, and one O atom has moved 1.7 Å off its site.", "Where a closed shell's last filled and first empty orbitals lay close in energy and were at least partly localised, our DFT code relaxed it in r²SCAN both without spin and as a triplet. For the charge of +1, where they lay 0.68 eV apart, the triplet was then relaxed in VASP too, and there it lies 0.13 eV lower than the closed shell, and so takes its place. So the spin at +1 is unsure in r²SCAN. For the charge of −1, where they lay 0.89 eV apart, the triplet was then relaxed in VASP too, and there it lies 0.18 eV lower than the closed shell, and so takes its place. Our DFT code then ran HSE06 on both spins, each held at its own structure in r²SCAN. The higher spin's energy is VASP's for the closed shell plus our DFT code's difference, and its atoms' spins are our DFT code's, by Hirshfeld's partition. In HSE06 the triplet at +1 is 0.01 eV higher than the closed shell. That is too near for HSE06 to settle the spin. In HSE06 the triplet at −1 is 0.22 eV lower than the closed shell, and takes its place. No state with opposed spins and no net moment was sought.", "At a charge of +1, HSE06 leaves a force of 0.8 eV/Å, net of any in the perfect cell, on an atom of a localised state that misses being stable by 0.11 eV, so that state might gain up to some tenths of an eV by relaxing.", "That near the conduction-band bottom, and at so high a charge, (−1/−2) may not lie in the gap at all, given the error of the correction for the cell's size.", "Each charge's spin was chosen in PBEsol, unless a triplet was run as above, and at a k-point that splits degenerate levels, so a higher one may be the true one. Only its likeliest places were calculated, so a lower one may have been missed. Only the nearest neighbours are listed, so longer bonds may be left out.", "The remaining notes are on the crystal's structure and ground state.", "The crystal lies 17 meV per atom above another structure of this formula, one built by analogy in space group C2/c."]}, "run_times": {"this_property": ["Our DFT code, r²SCAN single point (68 atoms, 8 k-points): 15 s on 16 vCPUs (AMD EPYC).", "Our DFT code, HSE06 single point with band energies (68 atoms, 4 k-points, bands at 3 k-points): 12 min on 32 vCPUs (AMD EPYC).", "Our DFT code, r²SCAN single point with band energies (68 atoms, 18 k-points, bands at 4 k-points): 21 s on 16 vCPUs (AMD EPYC).", "Our DFT code, r²SCAN DFPT Γ-point phonons, permittivity and Born charges with their ground state (68 atoms, 8 k-points, further k-points of its own for the field's response): 7.8 min on 16 vCPUs (AMD EPYC).", "pydefect, finite-size charge corrections, 33 runs: 2 to 4 s each on 4 vCPUs, summing to 1.7 min.", "Our DFT code, r²SCAN relaxation of a supercell's atoms, to compare its spins, 6 runs (69 atoms, 1 k-point): from 2.6 min (3 steps) to 35 min (spin-polarised, 13 steps) on 4 vCPUs (Intel Xeon), summing to 82 min.", "Our DFT code, HSE06 single point of a supercell, to compare its spins, 4 runs (69 atoms, 1 k-point): from 2.4 min to 6.0 min (spin-polarised) on 4 vCPUs (Intel Xeon), summing to 17 min.", "Its runs, timed or not, include those on the perfect crystal, and the semilocal search for the defect's structures."]}}